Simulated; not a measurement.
{"formula": "ScIn(BO3)2", "space_group": "R-3", "property": "surface energy and band edges", "of": {"face": "(1 0 -1 4)", "termination": "half a plane of O, with half a plane of O at 1.21 Å and ScInB2O2 at 2.00 Å beneath it as cut"}, "method": {"name": "r²SCAN on a slab, with HSE06 for the band edges that are marked so", "program": "dft", "known_error": "In our tests on ten faces, ionisation energies were on average 0.4 eV off in HSE06 and 0.8 in r²SCAN, and up to 1.1 and 1.7 too low (MgO), and seven faces' affinities 0.3 and 0.4 eV off on average, and up to 0.9 and 1.2; the surface energy is untested."}, "notes": ["The band edges are the crystal's own, and leave out the face's states in the gap.", "The cut isn't flat, but goes round some atoms.", "The cut breaks 11.0 In–O (2.18 Å) and 5.5 B–O (1.38 Å) bonds per nm², for the two new faces together.", "The slab is bare and stoichiometric. A learned potential (PET-OMat) chose its cut and starting positions, from which r²SCAN relaxed it, with its middle held. A reconstruction may have been missed.", "The remaining notes are on the crystal's structure and ground state.", "The gap in r²SCAN is typically 20 to 30% too narrow, by our tests."], "caution": "Some of these results are doubtful; see the notes after them.", "values": {"surface_energy_J_per_m2": 0.95, "ionisation_energy_eV": 7.57, "electron_affinity_eV": 2.74, "ionisation_energy_hse06_eV": 8.4, "electron_affinity_hse06_eV": 2.43, "gap_at_face_eV": 3.89, "filled_surface_states_above_valence_top_eV": 0.54, "empty_surface_states_below_conduction_bottom_eV": 0.4, "tensile_surface_stress_averaged_over_directions_N_per_m": 1.6, "outer_atoms_move_out_from_slab_middle_A": {"O": -1.18}}, "structure": {"cell": {"a": 4.804, "c": 15.387}, "sites": [["Sc", "3a", 0, 0, 0], ["In", "3b", 0, 0, 0.5], ["B", "6c", 0, 0, 0.2503], ["O", "18f", 0.0084, 0.2907, 0.7493]], "relaxed_in": "r²SCAN", "starting_structure": "a calculated one, made by putting other elements into a structure from the Materials Project or the Crystallography Open Database and relaxing it with the learned potential PET-OMat", "slab": {"atoms": 60, "thickness_A": 16.9, "surface_cell": {"a": 4.8, "b": 7.55, "gamma": 90.0}}}, "ground_state": {"method": "r²SCAN", "program": "dft", "energy_above_hull_meV_per_atom": 0, "magnetic_order": "none"}, "notes_on_the_results": {"notes": ["Relaxing forms new B–O bonds of 1.35 Å in place of severed ones.", "It moves O atoms by up to 3.0 Å, so the values are of a face that has rearranged, and may no longer end as it was cut.", "The surface stress isn't converged with thickness: a thinner slab gives 1.9 N/m.", "Another cut of this face gives 0.95 J/m²."]}, "run_times": {"this_property": ["The learned potential PET-OMat, first guess at the structure, which DFT may not use (10 atoms): 9 s on 4 vCPUs (AMD EPYC).", "The learned potential PET-OMat, screening and relaxations of candidate slabs, 3 runs (at most 128 atoms): from 1.8 min (1 face) to 12 min (14 faces) on 16 vCPUs (AMD EPYC), summing to 18 min.", "r²SCAN relaxation in a fixed cell, 10 runs (cell with vacuum): from 19 s (30 atoms, 12 k-points, 7 steps) to 2.1 min (180 atoms, 4 k-points, 5 steps) on 16 vCPUs (Intel Xeon), summing to 6.7 min.", "r²SCAN single point, 11 runs (cell with vacuum): from 14 s (30 atoms, 20 k-points) to 1.8 min (180 atoms, 6 k-points) on 16 vCPUs (Intel Xeon), summing to 7.1 min.", "r²SCAN single point, 7 runs: from 12 s (10 atoms, 135 k-points) to 64 s (40 atoms, 6 k-points, cell with vacuum) on 4 vCPUs (Intel Xeon), summing to 4.3 min.", "r²SCAN single point with band energies, 5 runs (cell with vacuum): from 45 s (50 atoms, 20 k-points, bands at 38 k-points) to 7.0 min (180 atoms, 6 k-points, bands at 14 k-points) on 16 vCPUs (Intel Xeon), summing to 10 min.", "r²SCAN single point with band energies, 2 runs (10 atoms, bands at 1 k-point): 5 s (4×4×4 k-mesh) and 5 s (81 k-points) on 4 vCPUs (Intel Xeon).", "HSE06 single point with band energies (10 atoms, 4×4×4 k-mesh, bands at 1 k-point): 11 s on 16 vCPUs (AMD EPYC).", "HSE06 single point, 5 runs (cell with vacuum): from 50 s (30 atoms, 9 k-points) to 6.3 min (120 atoms, 4 k-points) on 16 vCPUs (Intel Xeon), summing to 10 min.", "Together these used 14 vCPU-hours.", "These runs were for 5 cuts of its faces together."]}}